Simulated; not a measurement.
{"formula": "Ta3Pd3Te14", "space_group": "P2_1/m", "property": "relaxed structure and formation energy", "method": {"name": "r²SCAN+rVV10", "program": "dft", "known_error": "On layered crystals in our tests, it missed measured formation enthalpies by 0.08 eV per atom and volumes by 1.9% on average. Its competing phases and elements may have used any of our builds. Put on one zero, their energies agreed within 0.13 meV per atom in nine of ten, but about one magnetic run in fifty ended in another state."}, "notes": ["A learned potential took the relaxation's first steps, and DFT finished it. No distortion of lower symmetry was looked for, except any that an order of spins or orbitals brings, so the crystal may be unstable against one.", "In our tests the cohesive energies of 22 transition metals missed by 0.4 eV per atom on average, and a compound carries its elements' errors in proportion.", "The states at the Fermi level are averaged over about 0.1 eV.", "A label such as Pd1 counts that element's sites, in the structure's order.", "The formation energy is relative to fcc Pd (ferromagnetic in r²SCAN+rVV10, unlike the real metal; the moments lower that metal by about 10 meV per Pd atom), bcc Ta and trigonal Te.", "Our list of phases has no other structure of this formula, so none was compared."], "structure": {"cell": {"a": 14.416, "b": 3.777, "c": 20.823, "beta": 105.16}, "sites": [["Pd", "2e", 0.0184, 0.25, 0.2737], ["Pd", "2e", 0.3705, 0.25, 0.6337], ["Pd", "2e", 0.7489, 0.25, 0.9792], ["Ta", "2e", 0.0789, 0.25, 0.8465], ["Ta", "2e", 0.446, 0.25, 0.1914], ["Ta", "2e", 0.8016, 0.25, 0.5435], ["Te", "2e", 0.0466, 0.25, 0.413], ["Te", "2e", 0.0598, 0.25, 0.1519], ["Te", "2e", 0.1202, 0.25, 0.7299], ["Te", "2e", 0.1129, 0.25, 0.9907], ["Te", "2e", 0.1838, 0.25, 0.5557], ["Te", "2e", 0.3138, 0.25, 0.4093], ["Te", "2e", 0.3895, 0.25, 0.0468], ["Te", "2e", 0.4435, 0.25, 0.8596], ["Te", "2e", 0.5553, 0.25, 0.7061], ["Te", "2e", 0.6082, 0.25, 0.4537], ["Te", "2e", 0.6435, 0.25, 0.2776], ["Te", "2e", 0.7076, 0.25, 0.8439], ["Te", "2e", 0.7722, 0.25, 0.1115], ["Te", "2e", 0.841, 0.25, 0.6872]], "relaxed_in": "r²SCAN+rVV10", "before_relaxation": {"source": "a calculated one from the Materials Project", "space_group": "P2_1/m", "cell": {"a": 14.974, "b": 3.79, "c": 21.256, "beta": 107.19}, "sites": [["Pd", "2e", 0.0211, 0.25, 0.2738], ["Pd", "2e", 0.3712, 0.25, 0.6346], ["Pd", "2e", 0.7477, 0.25, 0.9799], ["Ta", "2e", 0.078, 0.25, 0.8474], ["Ta", "2e", 0.4461, 0.25, 0.1906], ["Ta", "2e", 0.8005, 0.25, 0.5425], ["Te", "2e", 0.0516, 0.25, 0.4114], ["Te", "2e", 0.057, 0.25, 0.1538], ["Te", "2e", 0.114, 0.25, 0.7326], ["Te", "2e", 0.1183, 0.25, 0.9902], ["Te", "2e", 0.1862, 0.25, 0.5546], ["Te", "2e", 0.3108, 0.25, 0.4121], ["Te", "2e", 0.3871, 0.25, 0.047], ["Te", "2e", 0.4479, 0.25, 0.8584], ["Te", "2e", 0.5525, 0.25, 0.7082], ["Te", "2e", 0.6104, 0.25, 0.4516], ["Te", "2e", 0.6395, 0.25, 0.278], ["Te", "2e", 0.7039, 0.25, 0.8449], ["Te", "2e", 0.7758, 0.25, 0.1108], ["Te", "2e", 0.8414, 0.25, 0.6846]]}}, "values": {"formation_energy_eV_per_atom": -0.369, "energy_above_hull_meV_per_atom": 4, "cohesive_energy_eV_per_atom": 4.04, "band_gap_eV": 0.0, "states_at_fermi_level_per_eV_per_atom": 0.34, "unenhanced_sommerfeld_coefficient_mJ_per_K2_per_mol_of_atoms": 0.81, "density_g_per_cm3": 8.04, "volume_Å3_per_atom": 27.36, "magnetic_order": "none", "formation_energy_with_spin_orbit_eV_per_atom": -0.366, "band_gap_with_spin_orbit_eV": 0.0, "states_at_fermi_level_with_spin_orbit_per_eV_per_atom": 0.36, "dimensions_of_bonding": 2, "is_polar": false, "nearest_neighbours_Å": {"Ta–Te": 2.65, "Pd–Te": 2.69}, "neighbours": {"Pd1": "6 Te at 2.73 to 2.82 Å and 2 Ta at 3.16 Å [PdTe₆ octahedron, angles 78 to 108°]", "Pd2 and Pd3": "6 Te at 2.69 to 2.76 Å [PdTe₆ octahedron, angles 81 to 101°]", "Ta1": "6 Te at 2.65 to 2.91 Å and 2 Pd at 3.16 Å [TaTe₆ octahedron, angles 77 to 110°]", "Ta2 and Ta3": "8 Te at 2.85 to 2.94 Å", "Te1, Te5, Te9 and Te12": "1 Pd at 2.70 to 2.82 Å, 2 Ta at 2.85 to 2.86 Å and 1 Te at 3.11 to 3.12 Å", "Te2 and Te13": "1 Pd at 2.69 to 2.75 Å and 2 Ta at 2.76 to 2.82 Å", "Te3 and Te4": "1 Ta at 2.65 to 2.91 Å and 2 Pd at 2.70 to 2.74 Å", "Te6 and Te8": "2 Ta at 2.85 to 2.86 Å (83° apart) and 4 Te at 3.20 to 3.38 Å", "Te7, Te10, Te11 and Te14": "2 Pd at 2.69 to 2.73 Å, 1 Ta at 2.90 to 2.94 Å and 2 Te at 3.20 to 3.38 Å"}, "shortest_distances_of_other_pairs_Å": {"Pd–Pd": 3.78, "Ta–Ta": 3.78}, "lowest_mixture_of_other_formulas": [{"formula": "TaPdTe5", "space_group": "Cmcm", "share_of_atoms": 0.84, "formation_energy_eV_per_atom": -0.364, "structure_is_by_analogy": true}, {"formula": "Ta2Pd3Te8", "space_group": "Pbam", "share_of_atoms": 0.13, "formation_energy_eV_per_atom": -0.423, "structure_is_by_analogy": true}, {"formula": "TaTe2", "space_group": "C2/m", "share_of_atoms": 0.03, "formation_energy_eV_per_atom": -0.428, "structure_is_from": "the Materials Project"}], "energy_above_that_mixture_meV_per_atom": 4}, "measured": ["Measured: band gap 0 eV (monoclinic layered, PdTe2 chains, metallic, no gap)."], "notes_on_the_results": {"notes": ["The values with spin–orbit coupling rest on a further run, with no atom moved. All the others leave it out. The coupling's change in the states at the Fermi level is only rough, above all near a band's edge, since its tetrahedra aren't corrected for the bands' curvature.", "The hull is built from a list of measured and predicted phases of these elements, in the same method. Most of those were relaxed by a learned potential and then loosely by DFT, which in a few left the potential's cell as it was. Where a further search of such a phase's structure and magnetic order ended lower and lowers the hull, that result counts.", "Through its 6 Te, each Pd shares edges with 2 Pd and 4 Ta. Through its 6 Te, Ta1 shares edges with 4 Pd and 2 Ta. Through their 8 Te, Ta2 and Ta3 each share faces with 2 Ta, and edges with 4 Pd.", "The strongest bonds, judged by their lengths, form layers, and the shortest contact between those is Te–Te at 3.63 Å.", "The relaxed crystal is itself among the listed phases, one from the Materials Project, and the Materials Project or the COD lists a sample in its space group.", "No lower state came from starting with parallel spins."]}, "run_times": {"relaxation_and_ground_state": ["The learned potential PET-MAD, first guess at the structure, which DFT may not use (40 atoms): 20 s on 4 vCPUs (AMD EPYC).", "r²SCAN+rVV10 single point, 4 runs (40 atoms): from 17 s (30 k-points, light settings) to 42 s (30 k-points, spin-polarised, light settings) on 16 vCPUs (AMD EPYC), summing to 2.1 min.", "r²SCAN+rVV10 relaxation, 2 runs (40 atoms): 85 s (84 k-points, 7 steps) and 94 s (36 k-points, 8 steps) on 16 vCPUs (AMD EPYC).", "r²SCAN+rVV10 single point with band energies (40 atoms, 42 k-points, bands at 98 k-points): 1.9 min on 16 vCPUs (AMD EPYC).", "r²SCAN+rVV10 single point with density of states (40 atoms, 24 k-points, 192-point k-mesh for the density of states): 72 s on 16 vCPUs (AMD EPYC).", "r²SCAN+rVV10+SOC single point with density of states (40 atoms, 24 k-points, 192-point k-mesh for the density of states): 4.6 min on 16 vCPUs (AMD EPYC).", "Together these used 3.4 vCPU-hours."]}}